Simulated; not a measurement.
{"formula": "CeNiAsH2", "space_group": "P6_3/mmc", "property": "relaxed structure and formation energy", "method": {"name": "r²SCAN", "program": "dft", "known_error": "On compounds other than oxides and halides in our tests, it missed measured formation enthalpies by 0.06 eV per atom and volumes by 1.6% on average. Its competing phases and elements may have used any of our builds. Put on one zero, their energies agreed within 0.13 meV per atom in nine of ten, but about one magnetic run in fifty ended in another state."}, "notes": ["A learned potential took the relaxation's first steps, and DFT finished it. No distortion of lower symmetry was looked for, except any that an order of spins or orbitals brings, so the crystal may be unstable against one.", "The hull is built from a list of measured and predicted phases of these elements, in the same method. Most of those were relaxed by a learned potential and then loosely by DFT, which in a few left the potential's cell as it was.", "In our tests the cohesive energies of 22 transition metals missed by 0.4 eV per atom on average, and a compound carries its elements' errors in proportion.", "The states at the Fermi level are averaged over about 0.1 eV.", "The formation energy leaves out zero-point energy, which matters with so much hydrogen.", "Our list of phases has no other structure of this formula, so none was compared.", "r²SCAN leaves the 4f electron of trivalent Ce at the Fermi level, which can make an insulator a metal. A partly filled 4f shell has several states in r²SCAN, and a calculation can end in one that is up to 0.1 eV per atom above the lowest.", "r²SCAN can give a metal moments that are too large, or that the real one lacks, and can choose the wrong order.", "The moment on Ce is the spin alone, without the orbital moment, which opposes the spin and is usually larger."], "caution": "Some of these results are doubtful; see the notes after them.", "structure": {"cell": {"a": 4.135, "c": 8.497}, "sites": [["Ce", "2a", 0, 0, 0], ["Ni", "2c", "1/3", "2/3", 0.25], ["As", "2d", "1/3", "2/3", 0.75], ["H", "4f", "1/3", "2/3", 0.0657]], "relaxed_in": "r²SCAN", "before_relaxation": {"source": "a calculated one, made by putting other elements into a structure from the Materials Project or the Crystallography Open Database and relaxing it with the learned potential PET-OMat", "space_group": "P6_3/mmc", "cell": {"a": 4.095, "c": 8.469}, "sites": [["Ce", "2a", 0, 0, 0], ["Ni", "2c", "1/3", "2/3", 0.25], ["As", "2d", "1/3", "2/3", 0.75], ["H", "4f", "1/3", "2/3", 0.0613]]}}, "values": {"formation_energy_eV_per_atom": -0.825, "energy_above_hull_meV_per_atom": 0, "cohesive_energy_eV_per_atom": 4.06, "band_gap_eV": 0.0, "states_at_fermi_level_per_eV_per_atom": 0.34, "unenhanced_sommerfeld_coefficient_mJ_per_K2_per_mol_of_atoms": 0.79, "density_g_per_cm3": 7.28, "volume_Å3_per_atom": 12.58, "magnetic_order": "antiferromagnetic", "kind_of_order_is_decided_in_this_method": false, "net_moment_μB_per_formula_unit": 0.0, "dimensions_of_bonding": 3, "is_polar": false, "nearest_neighbours_Å": {"Ni–H": 1.57, "Ni–As": 2.39, "Ce–H": 2.45}, "neighbours": {"Ce": "6 H at 2.45 Å, 6 Ni at 3.20 Å and 6 As at 3.20 Å [distorted CeH₆As₆ icosahedron]", "Ni": "2 H at 1.57 Å (180° apart), 3 As at 2.39 Å and 6 Ce at 3.20 Å [NiH₂As₃ trigonal bipyramid]", "As": "3 Ni at 2.39 Å and 6 Ce at 3.20 Å", "H": "1 Ni at 1.57 Å and 3 Ce at 2.45 Å"}, "lowest_mixture_of_other_formulas": [{"formula": "CeNiAsH", "space_group": "P3m1", "share_of_atoms": 0.8, "formation_energy_eV_per_atom": -0.998, "structure_is_from": "Alexandria"}, {"formula": "H2", "share_of_atoms": 0.2}], "energy_above_that_mixture_meV_per_atom": -26}, "notes_on_the_results": {"notes": ["Through its 6 As and 6 H, Ce shares faces with 8 Ce and 6 Ni, and corners with 12 Ce and 6 Ni. Through its 3 As and 2 H, Ni shares faces with 6 Ce, and corners with 6 Ce and 6 Ni (Ni–As–Ni 120°).", "The formation energy is relative to fcc Ce, ferromagnetic fcc Ni, black As (not its usual form) and H₂ molecules.", "The magnetic order is undecided, since the states that were compared may fill their orbitals differently.", "In its magnetic order, a distortion shifts atoms by up to 0.02 Å, which is averaged out in the structure that is given."]}, "run_times": {"relaxation_and_ground_state": ["r²SCAN single point, 8 runs (10 atoms, spin-polarised): from 20 s (108 k-points) to 3.3 min (500 k-points, light settings) on 4 vCPUs (Intel Xeon), summing to 15 min.", "r²SCAN single point, 6 runs (spin-polarised): from 31 s (20 atoms, 250 k-points, light settings) to 11 min (20 atoms, 360 k-points) on 16 vCPUs (Intel Xeon), summing to 22 min.", "r²SCAN relaxation, 7 runs (spin-polarised): from 60 s (10 atoms, 405 k-points, 2 steps) to 14 min (20 atoms, 168 k-points, 6 steps) on 16 vCPUs (Intel Xeon), summing to 25 min.", "r²SCAN single point (10 atoms, 500 k-points, light settings): 9 s on 4 vCPUs (Intel Xeon).", "r²SCAN relaxation, with its SCF unconverged (20 atoms, 168 k-points, spin-polarised): 86 s on 16 vCPUs (Intel Xeon).", "r²SCAN single point with band energies (20 atoms, 360 k-points, bands at 186 k-points, spin-polarised): 6.2 min on 16 vCPUs (Intel Xeon).", "Together these used 15 vCPU-hours."]}}